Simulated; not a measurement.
{"formula": "V14MoAu", "space_group": "P4/mmm", "property": "relaxed structure and formation energy", "method": {"name": "r²SCAN", "program": "dft", "known_error": "On magnetic metals in our tests, it missed measured formation enthalpies by 0.08 eV per atom and volumes by 2% on average. Its competing phases and elements may have used any of our builds. Put on one zero, their energies agreed within 0.13 meV per atom in nine of ten, but about one magnetic run in fifty ended in another state."}, "notes": ["A learned potential took the relaxation's first steps, and DFT finished it. No distortion of lower symmetry was looked for, except any that an order of spins or orbitals brings, so the crystal may be unstable against one.", "The values with spin–orbit coupling rest on a further run, with no atom moved and the spins started along c. All the others leave it out.", "The hull is built from a list of measured and predicted phases of these elements, in the same method. Most of those were relaxed by a learned potential and then loosely by DFT, which in a few left the potential's cell as it was.", "In our tests the cohesive energies of 22 transition metals missed by 0.4 eV per atom on average, and a compound carries its elements' errors in proportion.", "The states at the Fermi level are averaged over about 0.1 eV.", "A label such as V1 counts that element's sites, in the structure's order.", "The formation energy is relative to bcc V, bcc Mo and fcc Au.", "Our list of phases has no other structure of this formula, so none was compared."], "caution": "Some of these results are doubtful; see the notes after them.", "values": {"formation_energy_eV_per_atom": -0.067, "energy_above_hull_meV_per_atom": 0, "cohesive_energy_eV_per_atom": 4.72, "band_gap_eV": 0.0, "states_at_fermi_level_per_eV_per_atom": 0.96, "unenhanced_sommerfeld_coefficient_mJ_per_K2_per_mol_of_atoms": 2.27, "density_g_per_cm3": 7.64, "volume_Å3_per_atom": 13.66, "magnetic_order": "antiferromagnetic", "kind_of_order_is_decided_in_this_method": true, "net_moment_μB_per_formula_unit": 0.0, "formation_energy_with_spin_orbit_eV_per_atom": -0.076, "band_gap_with_spin_orbit_eV": 0.0, "states_at_fermi_level_with_spin_orbit_per_eV_per_atom": 0.96, "dimensions_of_bonding": 3, "is_polar": false, "nearest_neighbours_Å": {"V–V": 2.53, "V–Mo": 2.6, "V–Au": 2.69}, "neighbours": {"V1": "12 V (8 at 2.53 and 4 at 3.00 Å) and 2 Mo at 3.03 Å", "V2": "12 V (8 at 2.62 and 4 at 3.00 Å) and 2 Au at 3.03 Å", "V3": "10 V (8 at 2.64 and 2 at 3.03 Å), 2 Mo at 3.00 Å and 2 Au at 3.00 Å", "V4": "14 V (8 at 2.57, 4 at 3.00 and 2 at 3.03 Å)", "V5": "12 V at 2.53 to 3.15 Å, 1 Mo at 2.60 Å and 1 Au at 2.69 Å", "Mo": "14 V (8 at 2.60, 4 at 3.00 and 2 at 3.03 Å)", "Au": "14 V (8 at 2.69, 4 at 3.00 and 2 at 3.03 Å)"}, "lowest_mixture_of_other_formulas": [{"formula": "V14Mo", "space_group": "P-1", "share_of_atoms": 0.713, "formation_energy_eV_per_atom": -0.04, "structure_is_from": "our own calculations"}, {"formula": "V3Au", "space_group": "Pm-3n", "share_of_atoms": 0.25, "formation_energy_eV_per_atom": -0.121, "structure_is_from": "the Materials Project"}, {"formula": "V3Mo2", "space_group": "R-3m", "share_of_atoms": 0.037, "formation_energy_eV_per_atom": -0.121, "structure_is_by_analogy": true}], "energy_above_that_mixture_meV_per_atom": -4}, "structure": {"cell": {"a": 6.01, "c": 6.052}, "sites": [["V", "1a", 0, 0, 0], ["V", "1c", 0.5, 0.5, 0], ["V", "2e", 0, 0.5, 0.5], ["V", "2f", 0, 0.5, 0], ["V", "8r", 0.2438, 0.2438, 0.2401], ["Mo", "1b", 0, 0, 0.5], ["Au", "1d", 0.5, 0.5, 0.5]], "relaxed_in": "r²SCAN", "before_relaxation": {"source": "a guess, made by putting other elements into another crystal's structure, and relaxing or resizing it with learned potentials", "space_group": "P4/mmm", "cell": {"a": 6.007, "c": 6.018}, "sites": [["V", "1a", 0, 0, 0], ["V", "1c", 0.5, 0.5, 0], ["V", "2e", 0, 0.5, 0.5], ["V", "2f", 0, 0.5, 0], ["V", "8r", 0.2449, 0.2449, 0.2414], ["Mo", "1b", 0, 0, 0.5], ["Au", "1d", 0.5, 0.5, 0.5]]}}, "notes_on_the_results": {"notes": ["The relaxed crystal is itself among the listed phases, one built by analogy with a form of V₁₄MoAl.", "Only some starts reach its moments, and DFT often gives such a metal moments that the real one lacks, so this one's may not be real.", "In its magnetic order, a distortion strains the crystal by up to 1.0% and shifts atoms by up to 0.01 Å, which is averaged out in the structure that is given."]}, "run_times": {"relaxation_and_ground_state": ["The learned potential PET-OMat, first guess at the structure, which DFT may not use (16 atoms): 17 s on 4 vCPUs (AMD EPYC).", "r²SCAN single point, 15 runs (16 atoms): from 13 s (144 k-points, light settings) to 51 s (150 k-points, spin-polarised, light settings) on 4 vCPUs (AMD EPYC), summing to 6.9 min.", "r²SCAN single point, 10 runs: from 9 s (32 atoms, 75 k-points, light settings) to 2.1 min (32 atoms, 8×8×8 k-mesh, spin-polarised) on 16 vCPUs (AMD EPYC), summing to 6.2 min.", "r²SCAN relaxation, 6 runs: from 14 s (16 atoms, 180 k-points, 6 steps) to 2.8 min (32 atoms, 5×5×5 k-mesh, spin-polarised, 8 steps) on 16 vCPUs (AMD EPYC), summing to 4.9 min.", "r²SCAN single point with band energies (32 atoms, 8×8×8 k-mesh, bands at 95 k-points, spin-polarised): 2.5 min on 16 vCPUs (AMD EPYC).", "r²SCAN single point with density of states (32 atoms, 48 k-points, 384-point k-mesh for the density of states, spin-polarised): 98 s on 16 vCPUs (AMD EPYC).", "r²SCAN+SOC single point with density of states (32 atoms, 48 k-points, 384-point k-mesh for the density of states): 3.2 min on 16 vCPUs (AMD EPYC).", "Together these used 5.4 vCPU-hours."]}}